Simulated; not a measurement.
{"formula": "CaCuP4O12", "space_group": "C2/c", "property": "relaxed structure and formation energy", "method": {"name": "r²SCAN", "program": "dft", "known_error": "On oxides and halides in our tests, it missed measured formation enthalpies by 0.07 eV per atom and volumes by 1% on average. Its competing phases and elements may have used any of our builds. Put on one zero, their energies agreed within 0.13 meV per atom in nine of ten, but about one magnetic run in fifty ended in another state."}, "notes": ["The hull is built from a list of measured and predicted phases of these elements, in the same method. Most of those were relaxed by a learned potential and then loosely by DFT, which in a few left the potential's cell as it was.", "In our tests the cohesive energies of 22 transition metals missed by 0.4 eV per atom on average, and a compound carries its elements' errors in proportion.", "A label such as P1 counts that element's sites, in the structure's order.", "The formation energy is relative to fcc Ca, fcc Cu, black P (measured enthalpies usually start from red P or else from white P, which lies higher) and O₂ molecules.", "Our list of phases has no other structure of this formula, so none was compared.", "The relaxed crystal is itself among the listed phases, one from the Materials Project.", "r²SCAN can choose the wrong magnetic order, or give one to a crystal that really has none."], "caution": "Some of these results are doubtful; see the notes after them.", "structure": {"cell": {"a": 12.23, "b": 8.672, "c": 9.71, "beta": 117.7}, "sites": [["Ca", "4e", 0, 0.5538, 0.25], ["Cu", "4c", 0.25, 0.25, 0], ["P", "8f", 0.0063, 0.2182, 0.4704], ["P", "8f", 0.1917, -0.0027, 0.6909], ["O", "8f", 0.0436, 0.3594, 0.4194], ["O", "8f", 0.0488, 0.2327, 0.9206], ["O", "8f", 0.0872, 0.1201, 0.1791], ["O", "8f", 0.1235, 0.1056, 0.5427], ["O", "8f", 0.2146, 0.4074, 0.8391], ["O", "8f", 0.2417, 0.0825, 0.8388]], "relaxed_in": "r²SCAN", "before_relaxation": {"source": "a calculated one from the Materials Project", "space_group": "C2/c", "cell": {"a": 12.023, "b": 8.771, "c": 10.27, "beta": 116.94}, "sites": [["Ca", "4e", 0, 0.55, 0.25], ["Cu", "4c", 0.25, 0.25, 0], ["P", "8f", 0.0064, 0.2241, 0.4761], ["P", "8f", 0.1885, 0.0047, 0.6906], ["O", "8f", 0.034, 0.3629, 0.4139], ["O", "8f", 0.0602, 0.2431, 0.9284], ["O", "8f", 0.0688, 0.1031, 0.152], ["O", "8f", 0.1361, 0.1372, 0.5678], ["O", "8f", 0.2174, 0.414, 0.8402], ["O", "8f", 0.2329, 0.069, 0.8389]]}}, "values": {"formation_energy_eV_per_atom": -2.336, "energy_above_hull_meV_per_atom": 12, "cohesive_energy_eV_per_atom": 5.31, "band_gap_eV": 1.16, "gap_is_direct": true, "least_direct_gap_eV": 1.16, "density_g_per_cm3": 3.06, "volume_Å3_per_atom": 12.66, "magnetic_order": "antiferromagnetic", "kind_of_order_is_decided_in_this_method": true, "net_moment_μB_per_formula_unit": 0.0, "dimensions_of_bonding": 3, "is_polar": false, "nearest_neighbours_Å": {"P–O": 1.47, "Cu–O": 1.97, "Ca–O": 2.24}, "neighbours": {"Ca": "6 O (2 at 2.24 and 4 at 2.37 Å) [CaO₆ octahedron, angles 76 to 103°]", "Cu": "6 O (2 at 1.97, 2 at 2.10 and 2 at 2.22 Å) [CuO₆ octahedron, uneven bonds]", "P1 and P2": "4 O at 1.47 to 1.61 Å", "O1": "1 P at 1.47 Å and 1 Ca at 2.24 Å", "O2": "1 P at 1.50 Å, 1 Cu at 2.22 Å and 1 Ca at 2.37 Å", "O3 and O4": "2 P at 1.59 to 1.61 Å (128 to 138° apart)", "O5": "1 P at 1.52 Å, 1 Cu at 1.97 Å (P–O–Cu 127°) and 1 Ca at 2.37 Å", "O6": "1 P at 1.47 Å and 1 Cu at 2.10 Å (P–O–Cu 158°)"}, "shortest_distances_of_other_pairs_Å": {"Ca–Cu": 3.35}, "lowest_mixture_of_other_formulas": [{"formula": "CaP2O6", "space_group": "Cc", "share_of_atoms": 0.5, "formation_energy_eV_per_atom": -2.721}, {"formula": "CuP2O6", "space_group": "C2/c", "share_of_atoms": 0.5, "formation_energy_eV_per_atom": -1.973, "structure_is_from": "the Materials Project"}], "energy_above_that_mixture_meV_per_atom": 12}, "notes_on_the_results": {"notes": ["DFT reaches this structure both by itself and after a learned potential has taken the relaxation's first steps. No distortion of lower symmetry was looked for, except any that an order of spins or orbitals brings, so the crystal may be unstable against one.", "Through its 6 O, Ca shares edges with 2 Cu, and corners with 6 P. Through its 6 O, Cu shares edges with 2 Ca, and corners with 6 P. Through its 4 O, P1 shares corners with 2 Ca, 1 Cu and 2 P (P–O–P 128 to 138°). Through its 4 O, P2 shares corners with 1 Ca, 2 Cu and 2 P (P–O–P 128 to 138°).", "The band gap is direct, at the zone-boundary point k = (0.5, 0.5, −0.5). Here k is in the reciprocal axes of the conventional cell.", "Without a U, the gap in r²SCAN of a compound with moments on an open d shell can be several times too narrow."]}, "run_times": {"relaxation_and_ground_state": ["The learned potential PET-MAD, first guess at the structure, which DFT may not use (36 atoms): 26 s on 4 vCPUs (AMD EPYC).", "r²SCAN single point, 16 runs: from 8 s (36 atoms, 45 k-points, light settings) to 44 s (36 atoms, 128 k-points, spin-polarised) on 16 vCPUs (AMD EPYC), summing to 6.6 min.", "r²SCAN relaxation, 2 runs (36 atoms, spin-polarised, 10 steps): 42 s (18 k-points) and 49 s (45 k-points) on 16 vCPUs (AMD EPYC).", "r²SCAN single point with band energies, 2 runs (36 atoms, 84 k-points, spin-polarised): 69 s (bands at 93 k-points) and 2.0 min (bands at 141 k-points) on 16 vCPUs (AMD EPYC).", "Together these used 3.0 vCPU-hours."]}}